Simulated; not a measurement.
{"formula": "FeAl2F9", "space_group": "P-3m1", "property": "lattice thermal conductivity", "of": {"temperature_K": 300}, "method": {"name": "harmonic phonons by finite displacements in r²SCAN+U", "program": "Our DFT code for the forces and phonopy 4.13 for the interpolation, with our own scripts for the force constants and sums", "known_error": "In our tests of r²SCAN, 11 of 136 crystals with a measured structure had an imaginary mode, and in 7 crystals whose lowest mode was at 20i to 73i cm⁻¹, VASP's lay within 9 cm⁻¹ of it."}, "notes": ["Its magnetic state has less symmetry than its space group, as has any distortion that comes with it, which can split modes, and where it makes two kinds of one named point, the softer is listed.", "The remaining notes are on the crystal's structure and ground state.", "In our tests on five chlorides and bromides, the gap in r²SCAN with a U was up to 1.5 eV too narrow. We have tested no fluoride, whose gap may be several eV too narrow.", "r²SCAN+U can choose the wrong magnetic order, or give one to a crystal that really has none."], "caution": "Some of these results are doubtful; see the notes after them.", "values": {"conductivity_W_per_m_K": null}, "structure": {"cell": {"a": 5.204, "c": 6.405}, "sites": [["Fe", "1a", 0, 0, 0], ["Al", "2d", "1/3", "2/3", 0.3423], ["F", "3f", 0.5, 0, 0.5], ["F", "6i", 0.1721, 0.8279, 0.1773]], "relaxed_in": "r²SCAN+U (U = 2.5 eV on Fe)", "starting_structure": "a calculated one, made by putting other elements into a structure from the Materials Project or the Crystallography Open Database and relaxing it with the learned potential PET-OMat"}, "ground_state": {"method": "r²SCAN+U", "program": "our DFT code", "energy_above_hull_meV_per_atom": 25, "magnetic_order": "antiferromagnetic"}, "notes_on_the_results": {"notes": ["No conductivity was calculated, since the Boltzmann equation needs every phonon to be real.", "There are imaginary modes at 3 of the 6 wavevectors that were calculated. The lowest calculated mode is 63i cm⁻¹ at A. It has 100% of its kinetic energy on F, and moves the atoms mostly perpendicular to c. F moves furthest. So the crystal would distort at 0 K, unless zero-point motion prevents it. Heat can make such a structure stable, which harmonic phonons can't show."]}, "run_times": {"this_property": ["Our DFT code, r²SCAN+U single point, 103 runs (spin-polarised): from 8 s (24 atoms, 32 k-points) to 19 s (48 atoms, 16 k-points) on 16 vCPUs (AMD EPYC), summing to 25 min.", "Our DFT code, PBEsol+U single point (24 atoms, 36 k-points, spin-polarised): 13 s on 4 vCPUs (AMD EPYC).", "Our DFT code, PBEsol+U single point (24 atoms, 135 k-points, spin-polarised): 9 s on 16 vCPUs (AMD EPYC).", "Our DFT code, PBEsol+U relaxation (24 atoms, 36 k-points, spin-polarised, 5 steps): 7 s on 16 vCPUs (AMD EPYC).", "Our DFT code, PBEsol+U single point with band energies, 2 runs (24 atoms, 135 k-points, spin-polarised): 14 s (bands at 24 k-points) and 24 s (bands at 81 k-points) on 16 vCPUs (AMD EPYC).", "Our DFT code, PBEsol+U DFPT permittivity and Born charges with their ground state (24 atoms, 36 k-points, further k-points of its own for the field's response, spin-polarised): 24 s on 16 vCPUs (AMD EPYC).", "phonopy, phonon spectrum and thermal properties from given force constants (12 atoms): 6 s on 4 vCPUs (AMD EPYC).", "phonopy, phonon density of states from given force constants (12 atoms): 3 s on 4 vCPUs (AMD EPYC).", "Together these used 7.0 vCPU-hours."]}}